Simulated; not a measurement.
{"formula": "In2SiF6", "space_group": "Fmmm", "property": "one free layer's structure and bands, and the energy to peel it off the crystal", "method": {"name": "r²SCAN+rVV10, with HSE06 for the gap that is marked so", "program": "dft", "known_error": "In our tests its exfoliation energies lay within the wide scatter of measurements for three crystals and 35% under the one measurement for a fourth, the gaps of 11 monolayers were on average a fifth narrower than tunnelling spectra give on a substrate (which itself narrows them), and the ionisation energies of three dichalcogenides were within 0.15 eV of the usual values on a substrate, so that with the narrow gaps their affinities came out 0.4 to 0.6 eV too large, while wide-gap BN's ionisation energy was 1.5 eV too small. Those tests were all without HSE06."}, "notes": ["Here k is in the reciprocal vectors of the layer's cell.", "The layer's values leave out spin–orbit coupling.", "The layer was relaxed with about 14 Å of vacuum between its images, keeping its symmetry, and wasn't tested for distortions or unstable vibrations. Its cell is converged to about 0.3% by its stress, with any steps made between relaxations in fixed cells.", "The space group and the ground state are the bulk crystal's, as are the sizes of the errors in the later notes, though their warnings about the method hold for the layer too.", "The remaining notes are on the crystal's structure and ground state.", "The gap of a halide in r²SCAN+rVV10 is typically 25 to 35% too narrow, by our tests."], "caution": "Some of these results are doubtful; see the notes after them.", "structure": {"free_layer": {"layer_group_in_its_standard_setting": "cmmm", "cell": {"a": 4.664, "b": 4.664, "gamma": 99.15}, "columns": ["element", "x", "y", "height_Å"], "atoms": [["In", 0.0, 0.0, -2.085], ["In", 0.0, 0.0, 2.085], ["Si", 0.5, 0.5, 0.0], ["F", 0.3341, 0.6659, -1.203], ["F", 0.6659, 0.3341, -1.203], ["F", 0.216, 0.216, 0.0], ["F", 0.784, 0.784, 0.0], ["F", 0.3341, 0.6659, 1.203], ["F", 0.6659, 0.3341, 1.203]], "relaxed_in": "r²SCAN+rVV10"}, "bulk_crystal": {"cell": {"a": 6.041, "b": 7.084, "c": 13.273}, "sites": [["In", "8i", 0, 0, 0.3417], ["Si", "4a", 0, 0, 0], ["F", "8g", 0.2837, 0, 0], ["F", "16m", 0, 0.1666, 0.0906]], "relaxed_in": "r²SCAN+rVV10", "starting_structure": "a guess, made by putting other elements into another crystal's structure, and relaxing or resizing it with learned potentials"}}, "values": {"exfoliation_energy_meV_per_Å2": 14.6, "exfoliation_energy_meV_per_atom": 35, "layer_band_gap_eV": 4.3, "layer_gap_is_direct": null, "layer_least_direct_gap_eV": 4.37, "layer_least_direct_gap_at": "k = (0.5, 0)", "layer_band_gap_hse06_eV": 4.81, "layer_ionisation_energy_eV": 6.3, "layer_electron_affinity_eV": 2.0, "layer_magnetic_order": "none", "layer_thickness_between_outermost_nuclei_Å": 4.17, "layer_strain_when_freed_percent": {"least": 0.1, "greatest": 0.2}, "layer_spacing_in_the_crystal_Å": 6.64, "shortest_contact_between_layers_Å": 3.53}, "ground_state": {"method": "r²SCAN+rVV10", "program": "dft", "energy_above_hull_meV_per_atom": 0, "magnetic_order": "none"}, "notes_on_the_results": {"notes": ["The layer's gap comes out indirect, with its valence top at a point near k = (0.36, −0.36) and its conduction bottom at k = (0.5, 0), but by under 0.1 eV, too little for the method to settle.", "In HSE06, by the DFT code, at the same positions and without spin–orbit coupling, the layer's gap is 4.81 eV, direct or nearly so. The crystal's gap in HSE06 is 3.02 eV.", "The shortest contact between the crystal's layers is In–F, which may be partly a chemical bond, unlike those in the van der Waals crystals of our tests.", "The remaining notes are on the crystal's structure and ground state.", "The crystal's relaxation began in space group C2/m with 9 atoms in the primitive cell, and ended within 0.03 Å of the higher symmetry of space group Fmmm."]}, "run_times": {"this_property": ["r²SCAN+rVV10 single point, 5 runs (9 atoms): from 8 s to 11 s (both of those: 100 k-points) on 4 vCPUs (AMD EPYC), summing to 46 s.", "r²SCAN+rVV10 relaxation in a fixed cell, 4 runs (9 atoms, 25 k-points, cell with vacuum): from 12 s (5 steps) to 14 s (4 steps) on 4 vCPUs (AMD EPYC), summing to 52 s.", "r²SCAN+rVV10 single point with band energies (9 atoms, 25 k-points, bands at 45 k-points, cell with vacuum): 7 s on 16 vCPUs (AMD EPYC).", "r²SCAN+rVV10 single point with band energies, 2 runs (9 atoms, 25 k-points, cell with vacuum): 11 s (bands at 18 k-points) and 13 s (bands at 28 k-points) on 4 vCPUs (AMD EPYC).", "HSE06 single point with band energies, 2 runs (9 atoms): 12 s (15 k-points, bands at 2 k-points, cell with vacuum) and 16 s (72 k-points, bands at 4 k-points) on 16 vCPUs (AMD EPYC).", "Together these used 17 vCPU-minutes."]}}